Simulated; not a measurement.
{"formula": "Pd2CuAu3In3", "space_group": "P-62m", "property": "orbital make-up of the electronic states", "method": {"name": "r²SCAN, with Löwdin's projections of the states", "program": "our DFT code", "known_error": "In our tests on 61 crystals, our DFT code and VASP agreed within 0.05 eV on a centre and 1 point on a share nine times in ten, but another choice of orbitals often changes a share by 10 to 60% of itself, and typically moves a centre by 0.1 eV, or by 0.3 for an early metal's d and 0.7 for a metal's p."}, "notes": ["Our DFT code projects the states on free atoms' orbitals, made orthogonal by Löwdin's method, and our own script averages over energy, so counts and shares are approximate.", "A shell's centre is the mean energy of the middle 80% of its filled states, over all its element's atoms, and its marks are the means around their 10% and 90% points. Its count includes its share of the bonds, so a formally empty shell has one too.", "Energies are from the Fermi level, and states are counted down to −12 eV, or −17 for In 5s and In 5p. A shell may have gaps between its marks, so its centre is a mean and needn't be a level. Weight in a distant band can pull a mark far out, and the centre too.", "Densities of states are of both spins, and are converged to about 5%, except beside narrow peaks and in dips. Those at the Fermi level are averaged over about 0.1 eV, so beside a steep edge they take in its tail.", "The rest of the states lies in shells that aren't named, such as most elements' outer s, or in no orbital, as between the atoms. Most metals' empty p shells aren't projected on, so their neighbours' counts and shares take in part of that weight.", "These states are calculated without spin–orbit coupling, which would split Au 5d and In 5p."], "values": {"filled_shells": {"Pd 4d": {"electrons_per_atom": 9.4, "centre_eV": -3.09, "lower_mark_eV": -5.1, "upper_mark_eV": -1.8}, "Cu 3d": {"electrons_per_atom": 9.8, "centre_eV": -2.74, "lower_mark_eV": -4.7, "upper_mark_eV": -1.9}, "Au 5d": {"electrons_per_atom": 9.7, "centre_eV": -4.88, "lower_mark_eV": -6.2, "upper_mark_eV": -2.6}, "In 5s": {"electrons_per_atom": 1.1, "centre_eV": -6.49, "lower_mark_eV": -9.1, "upper_mark_eV": -1.5}, "In 5p": {"electrons_per_atom": 2.3, "centre_eV": -4.01, "lower_mark_eV": -7.7, "upper_mark_eV": -0.7}}, "states_at_the_fermi_level_per_eV_per_atom": 0.27, "mean_states_per_eV_per_atom_in_ranges_from_the_fermi_level": {"−1.5 to 0 eV": 0.34, "−0.3 to 0 eV": 0.29, "0 to 0.3 eV": 0.32, "0 to 1.5 eV": 0.3}, "shares_at_the_fermi_level_percent": {"In 5p": 36, "Pd 4d": 16, "In 5s": 11, "Au 5d": 10, "Cu 3d": 3, "the rest": 24}, "states_at_the_fermi_level_per_eV_per_atom_of_its_element": {"Pd 4d": 0.2, "Cu 3d": 0.071, "Au 5d": 0.082, "In 5s": 0.088, "In 5p": 0.29}}, "structure": {"cell": {"a": 7.708, "c": 3.048}, "sites": [["Pd", "2c", "1/3", "2/3", 0], ["Cu", "1b", 0, 0, 0.5], ["Au", "3f", 0.2774, 0, 0], ["In", "3g", 0.6218, 0, 0.5]], "relaxed_in": "r²SCAN", "starting_structure": "a calculated one from the Alexandria database"}, "ground_state": {"method": "r²SCAN", "program": "our DFT code", "energy_above_hull_meV_per_atom": 77, "magnetic_order": "none"}, "notes_on_the_results": {"notes": ["Within 1.5 eV of the Fermi level the density of states, per eV and atom and averaged over about 0.1 eV, is highest (0.44) at the lower end of that range. Within 1.5 eV of the Fermi level it is lowest (0.25) at +1.05 eV."]}, "run_times": {"this_property": ["Our DFT code, r²SCAN single point with density of states (9 atoms, 432 k-points, 2,100-point k-mesh for the density of states): 31 s on 16 vCPUs (AMD EPYC)."]}}